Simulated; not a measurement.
{"material": "amorphous SiO₂/largely crystalline HfO₂ with an oxide layer of 50% Lu and 50% Nb", "family": "dipole layers between amorphous silica and largely crystalline hafnia", "design": {"dopant": "Nb", "codopant": "Lu", "share": 50}, "added_cations_1e14_per_cm2": {"Lu": 3.63, "Nb": 3.63}, "method": "Learned potentials made this structure. NEP89 quenched the two films, and PET-MAD relaxed them, and then, with every mass set to 25 u, melted the middle of the stack at 5000 K, held it at 3200 K for 4.5 ps, cooled it to 1400 K in 9 ps and then to 100 K, and relaxed it. r²SCAN at 500 eV (PAW, Γ point, dipole correction) then relaxed it for up to 12 steps, towards 0.12 eV/Å. Atoms tagged 0 stayed where the potentials put them, and those tagged 2 moved as one body. The undoped stacks' and crystalline oxides' values were calculated beforehand in the DFT code, with the same PAW files. A threshold shift is the vacuum step of a blank, which is the same stack with a layer of HfO₂, less this stack's.", "check_against_measurements": "This method missed its check: for six elements, differences between mean shifts were 0.32 V off, where 0.25 was allowed and predicting no change gives 0.44. That supports a large change's direction, and not its size. The other quantities are unchecked. No measured shift was compared for Lu. No measured shift was compared for Nb.", "limits": "There is no silicon channel, gate metal or fixed charge, and the layer was put at the interface by hand. The potentials have no explicit long-range electrostatics. PET-MAD's energies favour large dipoles more than r²SCAN's do, so it probably exaggerates differences between layers. The slab's free faces can set its gap. The melt's height is fixed by an assumed volume for each oxide, which the added thickness mostly repeats.", "note": "This is one small glass. Its step scatters from glass to glass by 0.6 to 1.2 V, depending on the layer, so only the mean of many is a prediction. A state's shares are as the DFT code divides it among the atoms, and another division would give other shares.", "zero_of_the_shifts": "The blank only adds HfO₂ to HfO₂, which should shift nothing, yet its vacuum step lies 0.26 ± 0.05 V from that of the stack with no layer, for an unknown cause. So the zero of these shifts is unsure by about that much, and those from the blank were mostly more negative than the measured ones.", "threshold_shift_of_all_cells_V": {"mean": 0.104, "standard_error": 0.074, "cells": 128, "mean_from_the_stack_with_no_layer": 0.369}, "r2SCAN": {"vacuum_step_hafnia_less_silica_eV": -2.067, "slab_gap_eV": 3.207, "highest_filled_state_shares": {"O": 0.88, "Si": 0.03, "Hf": 0.0, "Nb": 0.0, "Lu": 0.08}, "lowest_empty_state_shares": {"O": 0.33, "Si": 0.01, "Hf": 0.03, "Nb": 0.63, "Lu": 0.01}, "threshold_shift_V": 0.639, "largest_force_left_eV_per_angstrom": 0.095, "dopants": {"Lu": {"effective_coordination_number": 5.52, "oxygen_bond_angstrom": 2.226, "share_of_its_oxygens_on_Si": 0.62, "share_of_its_oxygens_on_Hf": 0.38}, "Nb": {"effective_coordination_number": 4.42, "oxygen_bond_angstrom": 1.911, "share_of_its_oxygens_on_Si": 0.35, "share_of_its_oxygens_on_Hf": 0.41}}, "Si_O_Si_bridges": 40, "oxygens_on_one_Si": 16, "O_O_bonds": 0}, "structure_from_the_learned_potentials": {"cell_angstrom": [10.5, 10.5, 29.0], "elements": "O Si Si Si O O O Si O O O Si Si O Si O Si Si Si O Si O O Si O O O Si Si O O O O O Si O O Si O O Si O O O O Si O O Si O O O O Si O Si O O O Si Si O O Si O O O O O O O O O O O O O O O Hf O O O Hf O O O Hf O O Hf O Hf O O O O Hf O O O Hf O O Hf O O Hf Hf Hf O O O Hf O Hf O O O O O Hf Hf Hf Hf O O O Hf Hf O O Hf O O O Hf Hf Hf O Hf O O O Nb O Lu O O O O O Lu Nb O Lu Nb Nb O O Lu O O O O O O O", "tags": "001111000001101110010001101001100011101001111100110101001111100011011110122121111112121212212111211222211221211221212212121221111222122211212221111111111111111111111111", "positions_angstrom": [[3.377, 3.662, 5.679], [4.443, 4.417, 6.663], [7.018, 6.403, 8.904], [6.186, 10.193, 11.914], [8.049, 6.631, 12.542], [5.44, 6.9, 11.802], [4.053, 10.207, 8.128], [3.452, 9.07, 7.125], [10.32, 10.194, 5.493], [0.429, 7.787, 6.776], [9.6, 4.135, 6.991], [6.966, 7.411, 11.628], [4.844, 0.186, 9.451], [0.727, 4.237, 5.036], [0.989, 3.603, 15.852], [5.246, 9.641, 10.688], [1.304, 8.099, 11.123], [1.226, 7.245, 8.125], [0.24, 4.218, 8.109], [0.272, 7.878, 12.419], [5.361, 7.169, 6.608], [0.87, 9.965, 7.948], [9.397, 2.346, 5.002], [7.61, 1.063, 9.758], [0.786, 1.246, 9.736], [4.699, 8.564, 6.221], [6.866, 2.196, 14.498], [9.644, 3.925, 5.404], [10.428, 0.563, 8.623], [2.745, 7.489, 11.573], [8.922, 0.258, 9.255], [4.219, 6.012, 6.54], [7.773, 5.666, 7.635], [6.551, 6.678, 5.616], [0.914, 4.046, 10.862], [5.072, 3.324, 10.529], [10.354, 3.891, 9.628], [0.819, 9.331, 6.448], [2.389, 3.729, 16.681], [2.749, 7.837, 7.963], [1.814, 3.294, 5.882], [7.527, 7.429, 10.079], [2.28, 8.522, 14.282], [5.373, 0.42, 13.108], [3.486, 5.499, 12.995], [3.922, 6.351, 11.683], [6.019, 4.172, 6.271], [0.948, 5.666, 8.221], [5.339, 1.429, 14.408], [3.869, 1.192, 10.164], [9.992, 1.498, 7.37], [7.278, 0.725, 11.318], [1.41, 1.772, 5.472], [3.856, 4.068, 9.776], [2.364, 9.515, 5.997], [7.235, 5.285, 6.126], [7.039, 8.879, 12.378], [2.408, 3.512, 10.319], [0.795, 7.792, 9.635], [7.323, 3.611, 13.685], [6.641, 3.697, 10.559], [4.112, 3.984, 8.188], [5.928, 7.349, 8.136], [10.37, 1.303, 5.788], [6.677, 5.129, 9.83], [0.889, 5.43, 11.597], [1.483, 3.366, 7.48], [7.652, 2.7, 9.773], [6.298, 0.676, 8.884], [0.048, 4.551, 16.776], [3.837, 5.614, 10.242], [8.346, 4.826, 5.009], [8.697, 1.386, 20.376], [3.442, 5.315, 22.18], [10.441, 0.064, 22.177], [8.863, 8.969, 19.706], [6.941, 7.842, 21.99], [0.278, 2.169, 15.544], [10.037, 9.118, 14.56], [3.228, 7.978, 19.917], [5.044, 6.903, 20.349], [2.199, 6.221, 15.945], [3.442, 1.42, 18.166], [10.442, 3.841, 23.566], [0.386, 1.124, 18.244], [8.69, 2.547, 23.937], [3.18, 4.435, 19.146], [1.692, 1.178, 22.46], [5.606, 3.821, 19.746], [5.191, 7.8, 23.946], [3.442, 3.84, 23.563], [0.148, 6.726, 18.185], [5.193, 1.177, 22.46], [3.331, 6.863, 18.166], [1.698, 6.699, 20.383], [5.099, 8.574, 16.759], [3.44, 2.589, 21.977], [6.35, 6.689, 16.227], [1.744, 0.903, 13.493], [1.695, 4.988, 23.997], [3.442, 0.062, 22.174], [8.692, 6.433, 22.477], [1.691, 2.547, 23.931], [7.908, 5.3, 16.855], [4.962, 5.453, 18.848], [8.692, 10.244, 23.994], [10.442, 5.317, 22.184], [7.112, 8.089, 19.802], [10.441, 9.097, 23.573], [3.291, 7.912, 16.029], [4.35, 2.678, 14.302], [5.192, 2.546, 23.932], [10.434, 2.592, 21.979], [9.209, 5.211, 18.334], [5.192, 4.986, 23.996], [10.406, 7.815, 19.868], [10.433, 7.844, 21.991], [8.689, 7.801, 23.952], [7.635, 7.776, 15.22], [6.94, 2.59, 21.978], [6.516, 6.83, 18.302], [8.691, 1.18, 22.463], [5.166, 10.463, 17.679], [5.194, 6.429, 22.474], [6.943, 3.839, 23.565], [8.746, 6.383, 20.13], [6.429, 9.683, 18.998], [5.164, 1.356, 20.372], [3.63, 2.584, 19.848], [3.442, 9.096, 23.569], [6.944, 5.316, 22.182], [1.693, 10.242, 23.991], [10.377, 2.366, 19.739], [5.191, 10.242, 23.992], [1.689, 7.801, 23.944], [8.694, 4.988, 23.998], [6.947, 2.22, 19.744], [1.761, 5.356, 17.894], [6.942, 9.095, 23.572], [0.411, 4.205, 19.227], [1.692, 6.43, 22.474], [6.943, 0.062, 22.177], [3.439, 7.84, 21.989], [8.397, 3.384, 18.758], [8.972, 7.595, 13.958], [1.364, 4.08, 14.33], [6.916, 3.429, 16.579], [1.515, 9.695, 11.521], [6.379, 1.738, 17.883], [0.644, 2.834, 11.923], [9.986, 6.297, 14.565], [3.761, 9.658, 19.043], [1.396, 6.13, 13.531], [1.976, 0.112, 18.347], [4.665, 6.676, 15.16], [3.845, 4.583, 14.989], [1.0, 9.686, 13.506], [10.424, 2.238, 13.63], [9.778, 0.665, 13.132], [8.947, 3.448, 13.78], [2.151, 1.278, 11.209], [6.973, 3.762, 12.135], [1.797, 1.629, 20.297], [6.627, 4.682, 14.678], [5.167, 0.591, 15.754], [5.25, 4.775, 16.952], [1.405, 9.204, 19.607], [2.214, 9.598, 16.847]]}, "structure_after_r2SCAN": {"cell_angstrom": [10.5, 10.5, 29.0], "elements": "O Si Si Si O O O Si O O O Si Si O Si O Si Si Si O Si O O Si O O O Si Si O O O O O Si O O Si O O Si O O O O Si O O Si O O O O Si O Si O O O Si Si O O Si O O O O O O O O O O O O O O O Hf O O O Hf O O O Hf O O Hf O Hf O O O O Hf O O O Hf O O Hf O O Hf Hf Hf O O O Hf O Hf O O O O O Hf Hf Hf Hf O O O Hf Hf O O Hf O O O Hf Hf Hf O Hf O O O Nb O Lu O O O O O Lu Nb O Lu Nb Nb O O Lu O O O O O O O", "tags": "001111000001101110010001101001100011101001111100110101001111100011011110122121111112121212212111211222211221211221212212121221111222122211212221111111111111111111111111", "positions_angstrom": [[3.377, 3.662, 5.679], [4.443, 4.417, 6.663], [7.03, 6.408, 8.887], [6.256, 10.134, 11.828], [8.158, 6.593, 12.481], [5.538, 6.888, 11.777], [4.053, 10.207, 8.128], [3.452, 9.07, 7.125], [10.32, 10.194, 5.493], [0.429, 7.787, 6.776], [9.6, 4.135, 6.991], [7.072, 7.386, 11.583], [4.896, 0.157, 9.417], [0.727, 4.237, 5.036], [1.173, 3.467, 15.775], [5.334, 9.572, 10.599], [1.39, 8.052, 11.111], [1.226, 7.245, 8.125], [0.24, 4.218, 8.109], [0.373, 7.827, 12.414], [5.361, 7.169, 6.608], [0.87, 9.965, 7.948], [9.397, 2.346, 5.002], [7.63, 1.06, 9.69], [0.808, 1.218, 9.74], [4.699, 8.564, 6.221], [6.948, 2.078, 14.356], [9.644, 3.925, 5.404], [10.428, 0.563, 8.623], [2.831, 7.437, 11.546], [8.935, 0.226, 9.238], [4.219, 6.012, 6.54], [7.773, 5.666, 7.635], [6.551, 6.678, 5.616], [0.958, 3.999, 10.848], [5.127, 3.313, 10.523], [10.378, 3.871, 9.631], [0.819, 9.331, 6.448], [2.576, 3.58, 16.596], [2.749, 7.837, 7.963], [1.814, 3.294, 5.882], [7.608, 7.422, 10.031], [2.447, 8.412, 14.219], [5.412, 0.284, 13.037], [3.611, 5.43, 12.933], [4.028, 6.32, 11.645], [6.019, 4.172, 6.271], [0.948, 5.666, 8.221], [5.425, 1.31, 14.31], [3.962, 1.159, 10.19], [9.992, 1.498, 7.37], [7.287, 0.733, 11.252], [1.41, 1.772, 5.472], [3.902, 4.048, 9.772], [2.364, 9.515, 5.997], [7.235, 5.285, 6.126], [7.15, 8.859, 12.3], [2.458, 3.48, 10.313], [0.814, 7.778, 9.645], [7.436, 3.504, 13.588], [6.697, 3.682, 10.493], [4.112, 3.984, 8.188], [5.928, 7.349, 8.136], [10.37, 1.303, 5.788], [6.704, 5.138, 9.826], [0.97, 5.383, 11.586], [1.483, 3.366, 7.48], [7.68, 2.692, 9.67], [6.326, 0.661, 8.813], [0.25, 4.438, 16.684], [3.912, 5.599, 10.206], [8.346, 4.826, 5.009], [8.958, 1.186, 20.253], [3.698, 5.134, 22.047], [10.697, -0.117, 22.044], [9.09, 8.775, 19.549], [7.197, 7.662, 21.857], [0.41, 2.058, 15.504], [10.211, 9.016, 14.567], [3.471, 7.81, 19.782], [5.297, 6.72, 20.224], [2.396, 6.083, 15.845], [3.685, 1.269, 18.049], [10.698, 3.66, 23.433], [0.622, 0.978, 18.115], [8.946, 2.366, 23.804], [3.416, 4.269, 19.053], [1.947, 0.997, 22.327], [5.855, 3.626, 19.587], [5.447, 7.619, 23.812], [3.698, 3.659, 23.43], [0.361, 6.564, 18.071], [5.449, 0.996, 22.327], [3.58, 6.699, 18.047], [1.95, 6.515, 20.243], [5.31, 8.43, 16.663], [3.696, 2.408, 21.843], [6.574, 6.483, 16.086], [1.861, 0.834, 13.482], [1.951, 4.807, 23.864], [3.697, -0.119, 22.041], [8.947, 6.252, 22.344], [1.947, 2.366, 23.797], [8.105, 5.057, 16.73], [5.192, 5.269, 18.728], [8.948, 10.063, 23.861], [10.698, 5.136, 22.051], [7.346, 7.889, 19.668], [10.696, 8.916, 23.439], [3.517, 7.764, 15.914], [4.429, 2.546, 14.184], [5.448, 2.365, 23.799], [10.69, 2.412, 21.846], [9.417, 5.036, 18.208], [5.448, 4.806, 23.862], [10.638, 7.648, 19.74], [10.688, 7.663, 21.858], [8.945, 7.62, 23.819], [7.817, 7.669, 15.169], [7.196, 2.41, 21.844], [6.762, 6.631, 18.164], [8.947, 0.999, 22.329], [5.384, 10.28, 17.581], [5.45, 6.248, 22.34], [7.199, 3.658, 23.432], [8.989, 6.201, 20.027], [6.631, 9.485, 18.921], [5.413, 1.179, 20.245], [3.883, 2.413, 19.719], [3.698, 8.915, 23.436], [7.2, 5.135, 22.049], [1.949, 10.062, 23.858], [10.61, 2.205, 19.61], [5.446, 10.061, 23.858], [1.945, 7.62, 23.811], [8.949, 4.808, 23.865], [7.208, 2.017, 19.616], [1.98, 5.215, 17.822], [7.198, 8.914, 23.438], [0.642, 4.044, 19.116], [1.948, 6.249, 22.341], [7.198, -0.119, 22.044], [3.695, 7.659, 21.855], [8.66, 3.207, 18.693], [9.146, 7.509, 13.888], [1.517, 3.949, 14.255], [7.084, 3.214, 16.446], [1.631, 9.639, 11.506], [6.658, 1.518, 17.769], [0.676, 2.783, 11.9], [10.105, 6.173, 14.498], [3.983, 9.523, 18.969], [1.535, 6.043, 13.517], [2.207, -0.03, 18.247], [4.866, 6.531, 15.062], [4.019, 4.462, 14.9], [1.145, 9.601, 13.495], [10.531, 2.121, 13.599], [9.912, 0.536, 13.091], [9.045, 3.327, 13.774], [2.214, 1.239, 11.188], [7.125, 3.712, 12.046], [2.044, 1.443, 20.167], [6.728, 4.57, 14.582], [5.305, 0.496, 15.675], [5.431, 4.579, 16.841], [1.641, 9.018, 19.473], [2.475, 9.472, 16.749]]}, "run_times": ["melt and quench of 2 cells with the learned potential PET-MAD, 64 runs (168 atoms): 2,389 to 7,216 s each on 4 vCPUs (AMD EPYC, Intel Xeon).", "r²SCAN relaxation, 128 runs (168 atoms): 129 to 948 s each on 16 vCPUs (AMD EPYC, Intel Xeon).", "HSE06 single point, 4 runs (168 atoms): 418 to 875 s each on 16 vCPUs (AMD EPYC, Intel Xeon)."]}